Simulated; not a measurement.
{"formula": "AuAsF6", "space_group": "Ia-3", "property": "point defect", "of": {"defect": "As vacancy"}, "method": {"name": "r²SCAN supercell at one k-point, searched from several starting structures in PBEsol, corrected for its size, and set against HSE06's band edges", "program": "VASP 6.6.1, with our DFT code for the band edges and the permittivity, and pydefect 0.10.1 for the correction"}, "notes": ["The band edges are HSE06's, by our DFT code, 2.6 eV apart. Aligned by the mean electrostatic potential, HSE06's valence-band top lies 0.93 eV below r²SCAN's, and its conduction-band bottom 0.62 eV above r²SCAN's, whose gap is 1.00 eV with the supercell's settings. These values leave out spin–orbit coupling, which narrows the ground state's gap by 0.48 eV. Unless it is said below, a deep level stays put while those edges move, so its depth changes by that edge's shift.", "The remaining notes are on the crystal's structure and ground state.", "With spin–orbit coupling a gap in r²SCAN is usually too narrow, so it needn't be nearer the real one than the gap without."], "caution": "Some of these results are doubtful; see the notes after them.", "values": {"stable_charges": null, "transition_levels": null, "formation_energy_with_fermi_level_at_valence_band_top_eV": null, "formation_energy_with_fermi_level_in_mid_gap_eV": null}, "structure": {"cell": {"a": 9.504}, "sites": [["Au", "8a", 0, 0, 0], ["As", "8b", 0.25, 0.25, 0.25], ["F", "48e", 0.1116, 0.1443, 0.3084]], "relaxed_in": "r²SCAN", "starting_structure": "a calculated one from the Open Quantum Materials Database"}, "ground_state": {"method": "r²SCAN", "program": "our DFT code", "energy_above_hull_meV_per_atom": 63, "magnetic_order": "none"}, "notes_on_the_results": {"notes": ["Charges from +1 to −3 were calculated, in a supercell of 64 atoms whose images lie 9.5 Å apart. There, at one mean-value k-point, away from Γ, VASP relaxed seven defect structures with PBEsol, and then, with r²SCAN, the best at each charge that the defect held. A relaxation stops, often at its first step in the second functional, once it is predicted to gain under 4 meV more in the first or 8 meV in the second, and that gain is counted. One that runs out of steps may have up to 50 meV left. The size correction (after Kumagai and Oba) uses a static permittivity taken as 11.5. In our DFT code's perturbation theory with r²SCAN a polar vibration is too near zero in frequency to fix the permittivity, and that vibration is taken as real and very soft.", "The defect's levels aren't settled, since at a charge of −1 and −3 the whole cell rearranged. Started from the same rearrangement, the perfect supercell falls by 0.20 eV in PBEsol, so at the search's rough settings the crystal itself isn't stable.", "These further numbers aren't settled. States at a charge of −1 and −3 aren't counted, since the whole cell rearranged. If they are counted, then by r²SCAN's own states, at −1 and −3, (−1/−3) lies 0.83 eV above the valence-band top. A carrier in a wide orbital is counted from its band edge there, and moves with it from r²SCAN to HSE06. The energy of so spread a hole depends on the cell. At its one k-point, the perfect crystal's highest filled level lies 0.00 eV below the valence-band top. A rearranged cell's energy may include the 0.20 eV that the perfect supercell gains too. The formation energy in mid-gap is then −0.26 eV, under the conditions of growth that favour the defect most.", "The remaining notes are on the crystal's structure and ground state.", "The ground state's band edges weren't searched for again with spin–orbit coupling, so its gap with that may be too wide.", "In our tests on compounds of Rh, Ir, Pd, Pt or Au with oxygen or a halogen, so narrow a gap in r²SCAN was typically 45 to 65% narrower than HSE06's, which may itself be too wide."], "on_the_method": {"known_error": "This sort of defect wasn't checked systematically, but donors' levels deeper than 0.1 eV were 0.4 eV from measured ones on average, and anion vacancies' 0.6 eV; formation energies were 0.5 eV off for Schottky and Frenkel pairs, nearly all in halides, and a like calculation of neutral oxygen vacancies was 0.8 eV off."}}, "run_times": {"this_property": ["Our DFT code, r²SCAN single point (32 atoms, 5×5×5 k-mesh): 19 s on 4 vCPUs (AMD EPYC).", "Our DFT code, HSE06 single point (32 atoms, 32 k-points): 87 s on 16 vCPUs (AMD EPYC).", "Our DFT code, r²SCAN single point with band energies (32 atoms, 4×4×4 k-mesh, bands at 4 k-points): 17 s on 4 vCPUs (Intel Xeon).", "Our DFT code, r²SCAN DFPT Γ-point phonons, permittivity and Born charges with their ground state (32 atoms, 4×4×4 k-mesh, 4×4×4 k-mesh for the field's response in a reduced basis): 17 min on 16 vCPUs (AMD EPYC).", "pydefect, finite-size charge corrections, 13 runs: 2 to 3 s each on 4 vCPUs (AMD EPYC), summing to 29 s.", "Its runs, timed or not, include those on the perfect crystal, and any on an element, but not those behind its hull of competing phases."]}}